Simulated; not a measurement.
{"formula": "CaZn(CO3)2", "space_group": "R-3", "property": "point defect", "of": {"defect": "F on O's site"}, "method": {"name": "HSE06 supercell at one k-point, with the atoms held where r²SCAN left them after a search in PBEsol, and corrected for its size", "program": "VASP 6.6.1, with our DFT code for the band gap and the permittivities, and pydefect 0.10.1 for the correction"}, "notes": ["Charges from +1 to −1 were calculated, in a supercell of 80 atoms whose images lie 9.6 Å apart. There, at one mean-value k-point, away from Γ, VASP relaxed eleven defect structures with PBEsol, and then, with r²SCAN, the best at each charge that the defect held. A relaxation stops, often at its first step in the second functional, once it is predicted to gain under 4 meV more in the first or 8 meV in the second, and that gain is counted. One that runs out of steps may have up to 50 meV left. The size correction (after Kumagai and Oba) uses a static permittivity of 8.0 to 9.9 by axis.", "Only the nearest neighbours are listed, so longer bonds may be left out.", "The remaining notes are on the crystal's structure and ground state.", "The gap in r²SCAN is typically 20 to 30% too narrow, by our tests."], "caution": "Some of these results are doubtful; see the notes after them.", "values": {"host_band_gap_eV": 6.18, "stable_charges": [1, -1], "further_charges_may_be_stable": true, "transition_levels": [{"charges": "+1/-1", "above_valence_band_eV": 3.98, "below_conduction_band_eV": 2.2}]}, "structure": {"cell": {"a": 4.812, "c": 16.017}, "sites": [["Ca", "3a", 0, 0, 0], ["Zn", "3b", 0, 0, 0.5], ["C", "6c", 0, 0, 0.2423], ["O", "18f", 0.0275, 0.2799, 0.2436]], "relaxed_in": "r²SCAN", "starting_structure": "a calculated one from the Materials Project"}, "ground_state": {"method": "r²SCAN", "program": "our DFT code", "energy_above_hull_meV_per_atom": 1, "magnetic_order": "none"}, "notes_on_the_results": {"notes": ["VASP then ran HSE06 on three of the defect's structures and on the perfect cell, with the atoms held. Those are the states that were stable in r²SCAN or might become so, and the hybrid hasn't tested any other charge. The valence-band top is the perfect cell's highest level, moved by r²SCAN's step from its k-point to the true top, and the gap of 6.2 eV is HSE06's by our DFT code.", "As the Fermi level rises through the gap, the defect's charge goes from +1 to −1. (+1/−1) lies 3.98 eV above the valence-band top and 2.20 eV below the conduction-band bottom. It takes more than one electron at once, but there the charge 0 lies 0.06 eV higher, so near that a negative U isn't shown.", "Counting from the valence-band top, the study from r²SCAN's energies, in the same gap, has (+1/0) at 3.76 eV; (0/−1) at 3.85 eV.", "At a charge of +1, it has 1 C at 1.43 Å, where O had 1 C at 1.29 Å. At a charge of −1, it has 1 Zn at 2.12 Å, 2 Ca at 2.23 to 2.43 Å, 2 C at 2.29 to 2.38 Å and 1 O at 2.47 Å, where O had 1 C at 1.29 Å, 1 Zn at 2.10 Å and 1 Ca at 2.36 Å, and lies 1.2 Å off the site.", "HSE06 often makes so wide a gap too narrow, by a few tenths of an eV or, in the widest, by over 2 eV, so levels may lie further from one edge or both than is given, and one just inside the true gap may be missed."], "on_the_method": {"known_error": "Twenty donors' levels were 0.13 eV from measured ones on average, but the eight deeper than 0.1 eV were 0.3 off and the worst 1.2."}}, "run_times": {"this_property": ["Our DFT code, r²SCAN single point (10 atoms, 98 k-points): 5 s on 4 vCPUs (AMD EPYC).", "Our DFT code, HSE06 single point with band energies (10 atoms, 4×4×4 k-mesh, bands at 2 k-points): 18 s on 16 vCPUs (AMD EPYC).", "Our DFT code, r²SCAN single point with band energies (10 atoms, 196 k-points, bands at 4 k-points): 7 s on 4 vCPUs (AMD EPYC).", "Our DFT code, r²SCAN DFPT Γ-point phonons, permittivity and Born charges with their ground state (10 atoms, 98 k-points, further k-points of its own for the field's response): 14 s on 16 vCPUs (AMD EPYC).", "pydefect, finite-size charge corrections, 12 runs: 2 to 3 s each on 4 vCPUs (AMD EPYC), summing to 26 s.", "Its runs, timed or not, include those on the perfect crystal, and the semilocal search for the defect's structures."]}}